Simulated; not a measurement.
{"formula": "Cs2URu3O12", "space_group": "R-3m", "property": "orbital make-up of the electronic states", "method": {"name": "r²SCAN, with Löwdin's projections of the states", "program": "our DFT code", "known_error": "In our tests on 61 crystals, our DFT code and VASP agreed within 0.05 eV on a centre and 1 point on a share nine times in ten, but another choice of orbitals often changes a share by 10 to 60% of itself, and typically moves a centre by 0.1 eV, or by 0.3 for an early metal's d and 0.7 for a metal's p."}, "notes": ["Our DFT code projects the states on free atoms' orbitals, made orthogonal by Löwdin's method, and our own script averages over energy, so counts and shares are approximate.", "A shell's centre is the mean energy of the middle 80% of its filled states, over all its element's atoms, and its marks are the means around their 10% and 90% points. Its count includes its share of the bonds, so a formally empty shell has one too.", "What a shell has below the lowest energy that is counted, as in the 2s bands of N, O and F, is left out, so its count can be short.", "Energies are from the Fermi level, and states are counted down to −12 eV, or −17 for Cs 5p. A shell may have gaps between its marks, so its centre is a mean and needn't be a level. Weight in a distant band can pull a mark far out, and the centre too.", "In reality the 5f states of U are much changed by spin–orbit coupling and by correlation, which are left out, so their figures are only a rough guide.", "Densities of states are of both spins, and are converged to about 5%, except beside narrow peaks and in dips. Those at the Fermi level are averaged over about 0.1 eV, so beside a steep edge they take in its tail.", "The empty d shell of Cs isn't projected on, though those of Ca, Sr and Ba are. So the other atoms' figures take in part of that weight, and can read up to about a fifth higher than they would beside one of those three.", "The rest of the states lies in shells that aren't named, such as most elements' outer s, or in no orbital, as between the atoms. Most metals' empty p shells aren't projected on, so their neighbours' counts and shares take in part of that weight.", "The d shell of U is wide enough to take in part of the neighbours' states, so its weight in the filled states and at the Fermi level can be too high.", "These states are calculated without spin–orbit coupling, which would split Cs 5p.", "The remaining notes are on the crystal's structure and ground state.", "A non-collinear magnetic order, of which none was calculated, may be lower.", "Without a U, r²SCAN can turn an insulating oxide or halide with moments into a metal.", "The magnetic orders were compared without spin–orbit coupling, which is strong on Ru, and can change which is lowest.", "r²SCAN can give a metal moments that are too large, or that the real one lacks, and can choose the wrong order."], "caution": "The crystal's structure or ground state is in some doubt; see the notes after the results.", "values": {"filled_shells": {"Cs 5p": {"electrons_per_atom": 5.9, "centre_eV": -7.0, "lower_mark_eV": -7.3, "upper_mark_eV": -6.1}, "U 6d": {"electrons_per_atom": 1.7, "centre_eV": -3.92, "lower_mark_eV": -6.4, "upper_mark_eV": -2.1}, "U 5f": {"electrons_per_atom": 2.5, "centre_eV": -2.43, "lower_mark_eV": -4.5, "upper_mark_eV": -0.8}, "Ru 4d": {"electrons_per_atom": 5.5, "centre_eV": -4.43, "lower_mark_eV": -7.1, "upper_mark_eV": -0.4}, "O 2p": {"electrons_per_atom": 4.7, "centre_eV": -3.14, "lower_mark_eV": -6.2, "upper_mark_eV": -1.0}}, "states_at_the_fermi_level_per_eV_per_atom": 0.22, "mean_states_per_eV_per_atom_in_ranges_from_the_fermi_level": {"−1.5 to 0 eV": 0.53, "−0.3 to 0 eV": 0.61, "0 to 0.3 eV": 0.1, "0 to 1.5 eV": 0.3}, "shares_at_the_fermi_level_percent": {"O 2p": 55, "Ru 4d": 38, "U 5f": 3, "the rest": 4}, "states_at_the_fermi_level_per_eV_per_atom_of_its_element": {"U 6d": 0.014, "U 5f": 0.1, "Ru 4d": 0.5, "O 2p": 0.18}}, "structure": {"cell": {"a": 7.187, "c": 18.718}, "sites": [["Cs", "6c", 0, 0, 0.3838], ["U", "3a", 0, 0, 0], ["Ru", "9d", 0.5, 0, 0.5], ["O", "18h", 0.1262, 0.8738, 0.1806], ["O", "18h", 0.1351, 0.8649, 0.9355]], "relaxed_in": "r²SCAN", "starting_structure": "a calculated one from the Alexandria database"}, "ground_state": {"method": "r²SCAN", "program": "our DFT code", "energy_above_hull_meV_per_atom": 0, "magnetic_order": "antiferromagnetic"}, "notes_on_the_results": {"notes": ["Within 1.5 eV of the Fermi level the density of states, per eV and atom and averaged over about 0.1 eV, is highest (0.95) at the lower end of that range. Within 1.5 eV of the Fermi level it is lowest (0.081) at +0.15 eV.", "The remaining notes are on the crystal's structure and ground state.", "In its magnetic order, a distortion strains the crystal by up to 0.3% and shifts atoms by up to 0.05 Å, which is averaged out in the structure that is given."]}, "run_times": {"this_property": ["Our DFT code, r²SCAN single point with density of states (36 atoms, 6×6×6 k-mesh, 11×11×11 k-mesh for the density of states, spin-polarised): 9.8 min on 16 vCPUs (Intel Xeon)."]}}